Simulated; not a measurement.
{"material": "amorphous Zn₆₄In₂₆Mg₁₀ oxide", "family": "amorphous oxide semiconductors", "design": {"base": "Zn", "second": "In", "second_percent": 26, "third": "Mg", "third_percent": 10, "fourth": null, "fourth_percent": 0}, "nominal_atomic_percent": {"In": 12.21, "Mg": 4.69, "O": 53.05, "Zn": 30.05}, "method": "One cell of this glass, which learned potentials quenched from the melt and DFT then relaxed. One cell's values scatter about the glass's. Springs kept the hot anions from pairing. So fast a quench leaves more disorder than a real glass has, and the composition may really crystallise or unmix. VASP then calculated the cells in r²SCAN+rVV10 at one k-point, without spin. A cell counts as relaxed if no force is over 0.15 eV/Å. A learned potential proposes how the ions follow a strain or a field, and directions in which it slides are pinned. That can leave one cell's modulus a fifth too high. The moduli are Voigt's averages, an upper bound. Neighbours are counted within 1.32 times the cation's usual distance to its three nearest anions, and their means are over the cations. The mean bond length averages each kind of bond's median. The formation energy is from the elements' crystals and molecules, whose runs had their own cutoff and k-meshes, with no correction. The electrons' responses are plain r²SCAN's. The spectrum is of independent electrons on a finer mesh, with the empty bands raised by HSE06's shift. Tauc's line is fitted where α is 30,000 to 200,000 per cm, and no gap is given where it ends well below the cells' lowest transitions. The index is at 633 nm, from ε∞ in a finite field, with that spectrum's dispersion.", "check_against_measurements": {"summary": "Against measurements on dense films and bulk glasses of oxides and oxynitrides, this method's mean error, and its root-mean-square error in a change, were: density 1% low and 5% (45 cases); Young's modulus 18% low and 21% (29 cases); index 1% high and 3% (34 cases); dielectric constant κ 3% low and 37% (76 cases); Tauc gap 13% low and 23% (31 cases, and 1 with no value). Over amorphous materials of all sorts, they were 1% high and 2% for 50 bond lengths, and 1% high and 13% for 53 coordination numbers. No formation energy or thermal conductivity was compared.", "properties": {"density": {"bar": "met", "least_change_taken_as_resolved": "12%"}, "Young's modulus": {"bar": "missed, with an error in a change of 21% (23% among films), against a bar of 11% and 64% for predicting no change", "least_change_taken_as_resolved": "26%"}, "refractive index": {"bar": "missed, with an error in a change of 4.1% among films, against a bar of 3.5% and 19% for predicting no change", "least_change_taken_as_resolved": "7%"}, "dielectric constant κ": {"bar": "missed, with an error in a change of 37% (45% among films), against a bar of 15% and 90% for predicting no change", "least_change_taken_as_resolved": "57%"}, "mean bond length": {"bar": "missed, with an error in a change of 2.7% among films, against a bar of 2% and 22% for predicting no change", "least_change_taken_as_resolved": "4%"}, "mean coordination number": {"bar": "missed, with an error in a change of 13% (15% among films), against a bar of 10% and 69% for predicting no change", "least_change_taken_as_resolved": "17%"}}}, "atoms_in_the_cell": {"In": 12, "Mg": 4, "O": 51, "Zn": 29}, "density_g_per_cm3": 5.862, "youngs_modulus_gpa": 104.571, "mean_coordination": 4.622, "mean_bond_length_angstrom": 2.045, "formation_energy_ev_per_atom": -1.72, "bulk_modulus_gpa": 114.985, "shear_modulus_gpa": 38.775, "failures": [], "structure_from_the_learned_potential": {"cubic_cell_side_angstrom": 10.609, "positions_angstrom": {"In": [[7.882, 3.565, 9.878], [0.771, 0.57, 2.72], [1.179, 8.837, 10.028], [1.534, 8.456, 5.227], [9.684, 8.648, 7.578], [6.063, 4.802, 4.79], [6.566, 9.055, 3.249], [4.244, 8.924, 8.838], [2.946, 1.065, 10.307], [10.534, 5.542, 6.739], [3.109, 2.836, 2.943], [2.746, 5.215, 0.503]], "Mg": [[8.433, 5.262, 2.38], [8.056, 3.657, 6.825], [0.683, 7.39, 2.238], [5.109, 5.748, 8.442]], "O": [[9.98, 6.195, 3.145], [4.362, 10.087, 0.22], [8.399, 7.631, 8.926], [4.293, 2.039, 8.911], [3.424, 9.241, 5.285], [9.193, 4.731, 8.303], [9.894, 3.733, 5.818], [2.748, 7.491, 10.356], [5.376, 0.832, 6.029], [9.099, 7.012, 6.252], [6.32, 8.394, 5.224], [6.079, 9.919, 8.405], [8.207, 5.489, 0.476], [4.668, 5.843, 1.359], [4.269, 5.992, 4.912], [6.101, 4.522, 9.638], [1.722, 4.632, 7.322], [3.446, 4.893, 9.165], [7.156, 6.075, 3.578], [2.884, 0.817, 3.579], [9.64, 2.666, 10.321], [8.837, 3.369, 2.436], [10.265, 1.258, 4.444], [1.283, 6.461, 5.339], [0.563, 7.291, 8.45], [1.145, 2.562, 2.185], [1.403, 10.606, 0.672], [0.603, 5.01, 0.047], [6.507, 0.571, 2.934], [0.379, 9.723, 6.289], [6.509, 5.194, 6.91], [7.316, 3.062, 5.099], [6.694, 2.028, 0.425], [10.127, 10.417, 8.877], [1.307, 9.039, 3.194], [5.574, 7.383, 9.79], [8.717, 8.959, 3.616], [4.608, 8.346, 2.673], [7.536, 2.239, 8.106], [2.239, 1.706, 6.54], [3.96, 7.246, 7.542], [4.882, 3.286, 3.887], [7.133, 9.18, 1.047], [10.294, 8.023, 0.678], [8.377, 10.151, 6.632], [2.144, 6.047, 2.399], [2.449, 9.984, 8.73], [3.472, 2.971, 0.854], [9.488, 0.465, 1.619], [1.391, 2.095, 9.116], [1.966, 3.832, 4.468]], "Zn": [[5.753, 1.35, 7.923], [2.765, 5.113, 5.708], [5.974, 0.267, 0.896], [5.993, 1.77, 4.395], [6.328, 5.932, 0.423], [0.288, 3.727, 9.161], [9.402, 10.236, 4.976], [2.827, 3.127, 8.107], [4.615, 7.735, 5.771], [8.602, 7.122, 4.387], [7.975, 1.674, 1.905], [0.868, 2.552, 5.496], [6.48, 9.829, 6.439], [0.863, 5.162, 3.686], [7.039, 8.698, 9.765], [7.794, 6.35, 7.643], [4.378, 7.934, 0.78], [3.991, 6.4, 3.058], [9.707, 6.426, 10.132], [3.487, 0.623, 5.565], [2.341, 6.384, 8.429], [3.318, 9.613, 3.2], [9.024, 9.205, 1.586], [9.058, 2.833, 4.258], [1.215, 0.503, 7.697], [10.419, 0.931, 10.506], [10.475, 3.583, 1.288], [5.075, 3.123, 10.439], [8.67, 0.783, 8.096]]}}, "structure_relaxed_by_dft": {"cubic_cell_side_angstrom": 10.585, "positions_angstrom": {"In": [[7.866, 3.564, 9.855], [0.768, 0.564, 2.716], [1.164, 8.823, 10.003], [1.544, 8.438, 5.217], [9.651, 8.635, 7.553], [6.051, 4.796, 4.761], [6.558, 9.006, 3.233], [4.234, 8.893, 8.812], [2.944, 1.054, 10.292], [10.496, 5.539, 6.724], [3.092, 2.842, 2.94], [2.743, 5.195, 0.496]], "Mg": [[8.404, 5.272, 2.365], [8.027, 3.642, 6.806], [0.679, 7.371, 2.237], [5.089, 5.723, 8.407]], "O": [[9.953, 6.178, 3.139], [4.35, 10.049, 0.228], [8.374, 7.624, 8.898], [4.282, 2.021, 8.908], [3.429, 9.222, 5.277], [9.151, 4.737, 8.281], [9.867, 3.725, 5.816], [2.735, 7.468, 10.318], [5.371, 0.842, 6.025], [9.065, 7.002, 6.245], [6.33, 8.369, 5.212], [6.062, 9.899, 8.383], [8.19, 5.484, 0.463], [4.653, 5.823, 1.351], [4.26, 5.969, 4.909], [6.085, 4.511, 9.604], [1.682, 4.609, 7.333], [3.441, 4.864, 9.133], [7.116, 6.1, 3.544], [2.873, 0.822, 3.573], [9.623, 2.67, 10.275], [8.806, 3.38, 2.417], [10.249, 1.267, 4.435], [1.279, 6.441, 5.334], [0.541, 7.265, 8.435], [1.125, 2.561, 2.188], [1.417, 10.571, 0.687], [0.613, 4.999, 0.031], [6.493, 0.551, 2.932], [0.388, 9.705, 6.281], [6.479, 5.174, 6.882], [7.305, 3.069, 5.071], [6.683, 2.025, 0.429], [10.106, 10.357, 8.884], [1.306, 9.017, 3.188], [5.554, 7.365, 9.751], [8.704, 8.94, 3.601], [4.6, 8.318, 2.676], [7.522, 2.236, 8.094], [2.258, 1.715, 6.542], [3.937, 7.218, 7.519], [4.872, 3.284, 3.864], [7.114, 9.146, 1.056], [10.274, 7.995, 0.672], [8.366, 10.153, 6.622], [2.135, 6.028, 2.393], [2.449, 9.951, 8.708], [3.45, 2.964, 0.854], [9.474, 0.468, 1.611], [1.381, 2.058, 9.1], [1.962, 3.82, 4.476]], "Zn": [[5.745, 1.344, 7.921], [2.757, 5.1, 5.718], [5.953, 0.27, 0.903], [5.986, 1.764, 4.383], [6.311, 5.928, 0.408], [0.308, 3.719, 9.111], [9.376, 10.225, 4.959], [2.827, 3.106, 8.087], [4.627, 7.713, 5.762], [8.59, 7.111, 4.384], [7.96, 1.67, 1.915], [0.867, 2.534, 5.502], [6.472, 9.813, 6.417], [0.858, 5.142, 3.685], [7.024, 8.686, 9.746], [7.754, 6.329, 7.639], [4.366, 7.917, 0.781], [3.974, 6.383, 3.057], [9.691, 6.413, 10.079], [3.491, 0.625, 5.551], [2.324, 6.367, 8.419], [3.318, 9.596, 3.19], [9.015, 9.182, 1.569], [9.06, 2.857, 4.236], [1.219, 0.485, 7.664], [10.424, 0.951, 10.482], [10.45, 3.595, 1.271], [5.06, 3.124, 10.427], [8.661, 0.782, 8.109]]}}, "run_times": ["melt and quench on the learned potential PET-MAD-S 1.6 (with VASP's single points, to correct its pressure), 6 runs (96 to 100 atoms): 2,730 to 3,891 s each on 16 vCPUs (AMD EPYC).", "r²SCAN+rVV10 relaxation in VASP, 6 runs (96 to 100 atoms): 775 to 3,346 s each on 16 vCPUs (AMD EPYC).", "r²SCAN response to a field in VASP, 4 runs (98 to 100 atoms): 2,944 to 5,746 s each on 16 vCPUs (AMD EPYC).", "r²SCAN+rVV10 force constants in VASP, 4 runs (98 to 100 atoms): 1,566 to 2,455 s each on 16 vCPUs (AMD EPYC, Intel Xeon).", "r²SCAN+rVV10 elastic constants in VASP, 6 runs (96 to 100 atoms): 2,382 to 5,541 s each on 16 vCPUs (AMD EPYC, Intel Xeon).", "HSE06 levels in VASP, 4 runs (98 to 100 atoms): 219 to 715 s each on 16 vCPUs (Intel Xeon).", "r²SCAN optical spectrum in VASP, 4 runs (98 to 100 atoms): 1,689 to 3,594 s each on 16 vCPUs (AMD EPYC).", "r²SCAN response to a field in VASP (again, by damped steps, as the Born charges had missed their sum rule), 2 runs (98 to 100 atoms): 2,645 to 2,891 s each on 16 vCPUs (Intel Xeon)."]}